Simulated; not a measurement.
{"formula": "MoS2", "space_group": "P6_3/mmc", "property": "point defect", "of": {"defect": "Gd on Mo's site"}, "method": {"name": "r²SCAN+rVV10 supercell at one k-point, searched from several starting structures in PBEsol, corrected for its size, and set against HSE06's band edges, with the energies of the states that are stable or nearly so from a larger supercell of 114 atoms, with the 4f electrons of Gd held in the core, as many as Gd³⁺ has, but put in the valence for a final correction to the energy", "program": "VASP 6.6.1, with our DFT code for the band edges and the permittivity, and pydefect 0.10.1 for the correction", "known_error": "This sort of defect wasn't checked systematically, but donors' levels deeper than 0.1 eV were 0.4 eV from measured ones on average, and anion vacancies' 0.6 eV; any level at which the 4f shell of Gd gains or loses an electron is missing, and so is any charge that needs one; formation energies were 0.5 eV off for Schottky and Frenkel pairs, nearly all in halides, and a like calculation of neutral oxygen vacancies was 0.8 eV off; those tests had no larger supercell. The correction for Gd's 4f electrons hasn't been checked against measurement."}, "notes": ["Charges from +1 to −1 were calculated, in a supercell of 54 atoms whose images lie 9.5 Å apart. There, at one mean-value k-point, away from Γ, VASP relaxed 13 defect structures with PBEsol, and then, with r²SCAN+rVV10, the best at each charge that the defect held. A relaxation stops, often at its first step in the second functional, once it is predicted to gain under 4 meV more in the first or 8 meV in the second, and that gain is counted. One that runs out of steps may have up to 50 meV left. The size correction (after Kumagai and Oba) uses a static permittivity of 5.8 to 14.8 by axis."], "caution": "Some of these results are doubtful; see the notes after them.", "values": {"host_band_gap_eV": 1.47, "stable_charges": [0, -1], "further_charges_may_be_stable": true, "transition_levels": [{"charges": "0/-1", "above_valence_band_eV": 0.17, "below_conduction_band_eV": 1.3}], "formation_energy_with_fermi_level_at_valence_band_top_eV": {"0": 4.33, "-1": 4.5}, "formation_energy_with_fermi_level_in_mid_gap_eV": null, "growth_for_these_energies": {"favours_the_defect": "most", "chemical_potentials_from_elements_at_0_K_eV": {"Gd": -6.08, "Mo": -2.97}, "in_equilibrium_with": ["elemental S", "solid Gd₁₀S₁₉ from the Materials Project"]}, "unpaired_electrons_outside_4f_shells": {"0": 1, "-1": null}, "capture_of_a_carrier": {"charge_before": 0, "captures": "electron", "zero_phonon_line_eV": 1.3, "relaxation_energy_eV": 0.04, "mean_phonon_energy_meV": null, "huang_rhys_factor": null, "classical_barrier_to_nonradiative_capture_eV": null, "emission_peak_if_radiative_eV": 1.26, "emission_width_at_300_K_eV": 0.1}}, "structure": {"cell": {"a": 3.173, "c": 12.435}, "sites": [["Mo", "2c", "1/3", "2/3", 0.25], ["S", "4f", "1/3", "2/3", 0.6249]], "relaxed_in": "r²SCAN+rVV10", "starting_structure": "a measured one from the Crystallography Open Database"}, "ground_state": {"method": "r²SCAN+rVV10", "program": "our DFT code", "energy_above_hull_meV_per_atom": 0, "magnetic_order": "none"}, "notes_on_the_results": {"notes": ["Aligned by the mean electrostatic potential, HSE06's valence-band top lies 0.28 eV below r²SCAN+rVV10's, and its conduction-band bottom 0.18 eV above r²SCAN+rVV10's, whose gap is 1.02 eV with the supercell's settings. Unless it is said below, a deep level stays put while those edges move, so its depth changes by that edge's shift.", "With r²SCAN+rVV10, VASP also relaxed the states that are stable or nearly so in a larger supercell, of 114 atoms whose images lie 13.8 Å apart, and corrected them likewise. That changed their energies by −0.40 eV at 0 and −0.50 eV at −1. The results include those changes, while the structures, the relaxation that follows a capture and any other state's energy are the first cell's. Counting from the valence-band top, the first cell alone gave (0/−1) at 0.27 eV. A still larger cell might move the formation energy by up to as much again, either way.", "At a charge of −1, it has 6 S at 2.60 Å, where Mo had 6 S at 2.40 Å. At a charge of 0, with one unpaired electron and 78% of the atoms' spin on five Mo, it has 6 S at 2.59 to 2.61 Å, where Mo had 6 S at 2.40 Å.", "At a charge of 0 the defect can capture an electron from the conduction-band bottom, which frees 1.30 eV. The atoms then move, by 0.9 amu^½ Å in mass-weighted distance, and give 0.04 eV to phonons, so the emission peaks at 1.26 eV. They relax too little within the cell for the phonons' energy to be told from noise, but by a classical estimate the band is 0.10 eV wide at half its height at 300 K. As it came, that energy is 32 meV, for a Huang–Rhys factor of 1.1, which is only for information. The two states' parabolas cross 11.0 eV up, which is the classical barrier to capture without light. Any error in HSE06's gap passes into these energies. This isn't the light of a transition within Gd's own d or f shells, which wasn't calculated. With so little relaxation the barrier can't be told from noise either. In our tests in GaN, this method's emission peaks were 0.15 to 0.9 eV too low.", "The spin isn't settled, since in the first supercell, with two unpaired electrons the charge of −1 lies only about 0.07 eV higher than with none. The 4f electrons of Gd are held in the core, so any band edge, level or trapping that they would bring is left out. But the competing phases have those electrons in the valence. So VASP repeated the finished first supercell that way at charges of 0 and −1, with the atoms held and seven more unpaired electrons, and likewise the ferromagnetic metal. That moved the formation energy by +0.20 eV at 0 and +0.21 eV at −1, which the energies and levels here include. The change at −1 is taken to hold at a charge of +1 too, where Gd's own state is much the same. Each charge's spin and structure were chosen with the 4f electrons still in the core.", "These numbers aren't settled, and are only for information. In mid-gap the formation energy came out at 3.76 eV.", "With the Fermi level at the valence-band top, the formation energy is 5.46 eV at a charge of +1. By these runs that charge is never stable, and in a larger cell the defect may not keep it.", "No charge more negative than −1 was calculated, though it may reach one, so a level may be missing, and the formation energy too high. This Gd has three valence electrons fewer than the Mo that it replaces, so the defect could take electrons as far as a charge of −3, and may well have further acceptor levels. Each charge's spin was chosen at a k-point that splits degenerate levels, and in PBEsol unless another came close there, so a higher one may be the true one. At a charge of −1 the larger supercell changed the energy by far more than is usual, so the two cells may have relaxed to different structures, and the energies and levels there are less sure. Only the nearest neighbours are listed, so longer bonds may be left out.", "The functionals r²SCAN+rVV10, HSE06 and DD-RSH-CAM agree that this defect can turn negative (an acceptor level), and that it is stable at a charge of 0 and −1. A level counts here however deep it is, and needn't dope the crystal. Further charges may be stable in each. The one level that can be compared is (0/−1): r²SCAN+rVV10, HSE06 and DD-RSH-CAM put it 12%, 7% and 7% of the way up their gaps, and differ by 5% of the gap. These results aren't independent: each hybrid starts from r²SCAN+rVV10's structures and spins and tries no other charge, and r²SCAN+rVV10 takes HSE06's band edges.", "The remaining notes are on the crystal's structure and ground state.", "At its size, the gap in r²SCAN+rVV10 is typically 20 to 40% too narrow, by our tests, and can be under half the real one."]}, "run_times": {"this_property": ["Our DFT code, r²SCAN single point, 2 runs (6 atoms): 4 s (98 k-points) and 9 s (432 k-points) on 4 vCPUs (Intel Xeon).", "Our DFT code, r²SCAN single point with band energies, 4 runs (6 atoms): from 7 s (98 k-points, bands at 8 k-points) to 11 s (98 k-points, bands at 79 k-points) on 4 vCPUs (Intel Xeon), summing to 34 s.", "Our DFT code, HSE06 single point with band energies (6 atoms, 243 k-points, bands at 4 k-points): 47 s on 16 vCPUs (Intel Xeon).", "Our DFT code, r²SCAN DFPT Γ-point phonons, permittivity and Born charges with their ground state (6 atoms, 243 k-points, further k-points of its own for the field's response): 12 s on 16 vCPUs (Intel Xeon).", "pydefect, finite-size charge corrections, 18 runs: 2 to 3 s each on 4 vCPUs, summing to 39 s.", "Its runs, timed or not, include those on the perfect crystal, and any on an element, but not those behind its hull of competing phases."]}}